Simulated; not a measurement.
{"formula": "LaTa3O9", "space_group": "C2/m", "property": "electric field gradients and quadrupole couplings", "method": {"name": "r²SCAN", "program": "dft", "known_error": "In our tests on 74 crystals, 83 quadrupole couplings of various elements lay typically 10% from the measured ones, and within 25% four times in five, though small ones can be far off."}, "notes": ["The gradients are for atoms at rest. Vzz is the tensor's principal value of largest size. A coupling is the size of eQVzz/h, for the isotope's tabulated quadrupole moment Q (Stone, IAEA, INDC(NDS)-0833, 2021). A site's number counts its element's sites in the structure's order.", "Spin–orbit coupling is left out, which can move the gradients at and beside Ta. In our tests it moved some heavy elements' by next to nothing, and Bi's in Bi₂Se₃ by over half.", "The remaining notes are on the crystal's structure and ground state.", "The gap in r²SCAN is typically 20 to 30% too narrow, by our tests."], "caution": "Some of these results are doubtful; see the notes after them.", "structure": {"cell": {"a": 16.651, "b": 5.541, "c": 9.689, "beta": 125.02}, "sites": [["La", "4i", 0.1681, 0, 0.0008], ["Ta", "4i", 0.0846, 0, 0.2518], ["Ta", "4i", 0.2473, 0, 0.734], ["Ta", "4i", 0.424, 0, 0.26], ["O", "2a", 0, 0, 0], ["O", "2d", 0, 0.5, 0.5], ["O", "4i", 0.1656, 0, 0.4963], ["O", "4i", 0.3248, 0, 0.0004], ["O", "8j", 0.0091, 0.2406, 0.7673], ["O", "8j", 0.165, 0.2412, 0.233], ["O", "8j", 0.1734, 0.2495, 0.7703]], "relaxed_in": "r²SCAN", "starting_structure": "a calculated one from the Materials Project"}, "values": {"sites": {"La": {"Vzz_1e21_V_per_m2": 2.75, "asymmetry": 0.63, "Vzz_axis": "along b (towards a neighbouring O)", "isotope": "139La", "quadrupole_coupling_size_MHz": 13.7, "highest_NQR_line_MHz": 2.81}, "Ta1": {"Vzz_1e21_V_per_m2": 12.3, "asymmetry": 0.06, "isotope": "181Ta", "quadrupole_coupling_size_MHz": 944, "highest_NQR_line_MHz": 202}, "Ta2": {"Vzz_1e21_V_per_m2": -6.22, "asymmetry": 0.61, "isotope": "181Ta", "quadrupole_coupling_size_MHz": 477, "highest_NQR_line_MHz": 98.1}, "Ta3": {"Vzz_1e21_V_per_m2": 7.09, "asymmetry": 0.5, "isotope": "181Ta", "quadrupole_coupling_size_MHz": 544, "highest_NQR_line_MHz": 114}, "O1": {"Vzz_1e21_V_per_m2": -3.89, "asymmetry": 0.16, "isotope": "17O", "quadrupole_coupling_size_MHz": 2.41, "highest_NQR_line_MHz": 0.718}, "O2": {"Vzz_1e21_V_per_m2": 1.15, "asymmetry": 0.45, "isotope": "17O", "quadrupole_coupling_size_MHz": 0.71, "highest_NQR_line_MHz": 0.205}, "O3": {"Vzz_1e21_V_per_m2": 0.9, "asymmetry": 0.3, "isotope": "17O", "quadrupole_coupling_size_MHz": 0.558, "highest_NQR_line_MHz": 0.164}, "O4": {"Vzz_1e21_V_per_m2": 2.62, "asymmetry": 0.93, "isotope": "17O", "quadrupole_coupling_size_MHz": 1.62, "highest_NQR_line_MHz": 0.434}, "O5": {"Vzz_1e21_V_per_m2": -2.4, "asymmetry": 0.75, "isotope": "17O", "quadrupole_coupling_size_MHz": 1.48, "highest_NQR_line_MHz": 0.409}, "O6": {"Vzz_1e21_V_per_m2": -2.49, "asymmetry": 0.79, "isotope": "17O", "quadrupole_coupling_size_MHz": 1.54, "highest_NQR_line_MHz": 0.422}, "O7": {"Vzz_1e21_V_per_m2": 2.66, "asymmetry": 0.53, "isotope": "17O", "quadrupole_coupling_size_MHz": 1.65, "highest_NQR_line_MHz": 0.471}}}, "ground_state": {"method": "r²SCAN", "program": "dft", "energy_above_hull_meV_per_atom": 16, "magnetic_order": "none"}, "notes_on_the_results": {"notes": ["Where the asymmetry is near 1, Vzz's sign and axis say little.", "The remaining notes are on the crystal's structure and ground state.", "The crystal lies 16 meV per atom above another structure of this formula, one built by analogy with a form of PrTa₃O₉, in space group P2_1/m.", "Another structure of this formula, a measured one (COD 1540895) in space group Pnma, lies 12 meV per atom below the crystal."]}, "run_times": {"this_property": ["r²SCAN single point with electric field gradients (26 atoms, 120 k-points): 11 s on 16 vCPUs (AMD EPYC)."]}}